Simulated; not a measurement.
{"material": "amorphous SiO₂/largely crystalline HfO₂ with an oxide layer of 50% Ca and 50% Dy", "family": "dipole layers between amorphous silica and largely crystalline hafnia", "design": {"dopant": "Ca", "codopant": "Dy", "share": 50}, "added_cations_1e14_per_cm2": {"Ca": 3.63, "Dy": 3.63}, "method": "Learned potentials made this structure. NEP89 quenched the two films, and PET-MAD relaxed them, and then, with every mass set to 25 u, melted the middle of the stack at 5000 K, held it at 3200 K for 4.5 ps, cooled it to 1400 K in 9 ps and then to 100 K, and relaxed it. r²SCAN in our DFT code at 500 eV (PAW, Γ point, dipole correction) then relaxed it for up to 12 steps, towards 0.12 eV/Å. Atoms tagged 0 stayed where the potentials put them, and those tagged 2 moved as one body. The undoped stacks' and crystalline oxides' values were calculated beforehand in our DFT code, with the same PAW files. A threshold shift is the vacuum step of a blank, which is the same stack with a layer of HfO₂, less this stack's. The learned potential is poor for open 4f shells, so it melted Y in place of Dy, and only the DFT relaxation tells the two apart. There Dy is trivalent, with its 4f electrons held in the core, so their levels are left out of the gap.", "check_against_measurements": "This method missed its check: for six elements, differences between mean shifts were 0.32 V off, where 0.25 was allowed and predicting no change gives 0.44. That supports a large change's direction, and not its size. The other quantities are unchecked. No measured shift was compared for Ca. Measured with Dy alone, in other stacks: about −0.25 V from a 1 nm cap, of which an unknown share reached the interface (Van Elshocht et al., Journal of Vacuum Science and Technology B 27, 209, 2009).", "limits": "There is no silicon channel, gate metal or fixed charge, and the layer was put at the interface by hand. The potentials have no explicit long-range electrostatics. PET-MAD's energies favour large dipoles more than r²SCAN's do, so it probably exaggerates differences between layers. The slab's free faces can set its gap. The melt's height is fixed by an assumed volume for each oxide, which the added thickness mostly repeats.", "note": "This is one small glass. Its step scatters from glass to glass by 0.6 to 1.2 V, depending on the layer, so only the mean of many is a prediction. A state's shares are as our DFT code divides it among the atoms, and another division would give other shares.", "caution": "Some of these results are doubtful; see the notes after them.", "zero_of_the_shifts": "The blank only adds HfO₂ to HfO₂, which should shift nothing, yet its vacuum step lies 0.26 ± 0.05 V from that of the stack with no layer, for an unknown cause. So the zero of these shifts is unsure by about that much, and those from the blank were mostly more negative than the measured ones.", "threshold_shift_of_all_cells_V": {"mean": -0.68, "standard_error": 0.082, "cells": 128, "mean_from_the_stack_with_no_layer": -0.415}, "r2SCAN": {"vacuum_step_hafnia_less_silica_eV": -0.926, "slab_gap_eV": 4.329, "highest_filled_state_shares": {"Si": 0.0, "O": 0.96, "Hf": 0.03, "Dy": 0.0, "Ca": 0.0}, "lowest_empty_state_shares": {"Si": 0.0, "O": 0.39, "Hf": 0.61, "Dy": 0.0, "Ca": 0.0}, "threshold_shift_V": -0.321, "largest_force_left_eV_per_angstrom": 0.103, "dopants": {"Ca": {"effective_coordination_number": 4.45, "oxygen_bond_angstrom": 2.38, "share_of_its_oxygens_on_Si": 0.83, "share_of_its_oxygens_on_Hf": 0.44}, "Dy": {"effective_coordination_number": 5.89, "oxygen_bond_angstrom": 2.281, "share_of_its_oxygens_on_Si": 0.43, "share_of_its_oxygens_on_Hf": 0.67}}, "Si_O_Si_bridges": 40, "oxygens_on_one_Si": 16, "O_O_bonds": 0}, "structure_from_the_learned_potentials": {"cell_angstrom": [10.5, 10.5, 29.0], "elements": "Si O O O O O O Si O Si O O Si O Si Si O O O O O O O Si O Si Si Si O Si O O Si O Si O O O Si Si O O O O O O Si Si O O O O O O Si Si O O O O O Si Si O O O O Si O Si O Si Hf O O Hf O O Hf Hf Hf O O Hf O O Hf O O O O O O Hf Hf O O Hf O O O O O O O O Hf O O Hf O O Hf Hf O O Hf O O O O O O Hf O Hf O O O Hf O O O Hf Hf Hf Hf O O O O O Hf Hf O O O Dy O O Ca Dy Ca O O O Dy Dy Ca O O Ca", "tags": "111010101010111010011001010101100011111010010110000111001101001101000001211112221112221121212212111211121112221221221211222121111212212121212222111111111111111111", "positions_angstrom": [[5.736, 3.544, 12.904], [2.295, 9.902, 11.736], [9.308, 1.076, 15.65], [4.388, 4.452, 6.213], [2.598, 5.698, 12.135], [7.135, 4.186, 6.146], [1.044, 1.856, 12.274], [8.097, 5.47, 6.522], [4.571, 2.767, 13.754], [2.338, 1.19, 5.958], [6.678, 1.415, 9.913], [5.652, 2.505, 7.59], [5.225, 8.098, 9.745], [7.584, 6.378, 10.232], [10.186, 10.224, 15.382], [0.326, 8.301, 8.582], [6.877, 4.371, 13.763], [5.387, 7.601, 8.191], [7.51, 8.94, 7.124], [6.266, 4.062, 16.277], [3.728, 0.907, 16.135], [2.685, 3.723, 7.925], [7.8, 0.941, 7.715], [0.302, 2.708, 11.164], [9.202, 10.196, 5.569], [7.623, 2.423, 10.799], [0.176, 9.542, 5.9], [5.249, 8.233, 14.144], [9.549, 5.746, 5.821], [1.111, 5.202, 12.758], [4.675, 7.021, 13.177], [5.148, 8.707, 5.929], [6.307, 1.23, 8.362], [0.181, 9.492, 7.514], [2.701, 9.993, 10.17], [5.025, 4.634, 11.934], [9.407, 8.184, 9.38], [4.606, 6.838, 10.593], [7.369, 5.135, 9.242], [5.132, 10.328, 6.185], [6.712, 2.395, 12.168], [1.743, 5.409, 5.985], [5.978, 4.854, 8.427], [0.322, 4.281, 11.661], [0.517, 6.892, 7.792], [2.949, 1.113, 9.719], [4.193, 6.06, 11.971], [0.481, 6.482, 6.218], [0.49, 7.967, 5.432], [2.345, 2.781, 5.5], [3.814, 0.568, 5.64], [8.843, 8.186, 11.843], [1.525, 8.912, 9.547], [9.196, 2.091, 11.076], [2.765, 4.144, 6.355], [6.256, 7.944, 6.86], [7.618, 3.869, 10.168], [6.709, 8.68, 10.206], [8.501, 5.274, 8.097], [1.217, 4.561, 14.255], [6.557, 0.323, 5.522], [7.849, 10.387, 6.453], [7.322, 3.548, 15.127], [6.626, 8.89, 13.63], [1.267, 0.123, 5.328], [0.984, 2.726, 9.644], [5.297, 0.058, 7.811], [2.272, 2.344, 8.671], [1.971, 1.234, 7.541], [5.749, 4.013, 7.036], [7.004, 6.656, 6.242], [8.162, 7.902, 10.425], [10.069, 2.304, 23.237], [4.49, 2.579, 18.195], [6.899, 4.061, 19.853], [4.69, 7.357, 17.269], [6.936, 6.328, 17.798], [3.671, 4.053, 23.664], [2.229, 7.551, 22.142], [4.82, 5.801, 23.23], [3.449, 0.654, 18.216], [9.349, 6.817, 15.99], [2.006, 9.762, 17.757], [10.068, 5.803, 23.245], [6.069, 5.802, 21.645], [6.111, 0.551, 23.611], [0.691, 2.141, 19.501], [9.326, 5.654, 18.794], [8.92, 7.554, 23.672], [2.912, 7.438, 16.453], [8.923, 0.56, 23.672], [4.614, 9.368, 17.585], [8.921, 4.052, 23.667], [4.818, 9.298, 23.235], [1.039, 9.31, 19.475], [0.819, 9.296, 21.66], [1.931, 2.218, 17.929], [0.661, 6.001, 19.455], [1.97, 7.521, 20.033], [0.862, 4.055, 23.61], [10.239, 7.898, 18.952], [4.898, 7.658, 19.399], [2.183, 0.596, 20.002], [3.347, 9.3, 21.848], [4.416, 5.454, 18.367], [4.852, 0.458, 19.646], [2.691, 9.4, 15.777], [8.598, 2.304, 21.848], [0.863, 0.553, 23.61], [7.484, 7.553, 22.138], [3.28, 3.828, 16.094], [3.671, 7.551, 23.662], [10.07, 9.302, 23.247], [6.06, 6.013, 19.58], [8.598, 9.305, 21.861], [3.343, 5.802, 21.846], [6.079, 2.118, 19.514], [0.826, 2.302, 21.654], [9.772, 2.726, 18.277], [7.345, 0.541, 20.014], [0.817, 5.806, 21.658], [3.35, 2.3, 21.853], [6.112, 4.058, 23.61], [2.955, 4.125, 18.007], [3.672, 0.549, 23.666], [6.093, 9.293, 19.457], [4.098, 9.379, 14.331], [0.255, 6.567, 13.051], [5.647, 7.474, 15.536], [7.486, 0.554, 22.144], [7.343, 7.579, 20.079], [8.596, 5.804, 21.857], [6.111, 7.548, 23.606], [8.68, 7.52, 17.725], [7.482, 4.054, 22.138], [4.809, 2.599, 15.88], [4.818, 2.301, 23.242], [10.199, 0.346, 19.428], [6.072, 2.308, 21.66], [7.446, 9.168, 17.952], [0.862, 7.554, 23.62], [6.072, 9.297, 21.653], [2.233, 4.051, 22.137], [2.235, 0.55, 22.139], [9.864, 9.365, 16.725], [9.569, 9.556, 14.009], [4.136, 9.285, 9.895], [0.538, 8.679, 12.568], [8.812, 3.821, 15.636], [1.767, 4.09, 19.906], [7.643, 0.384, 13.716], [8.676, 0.567, 17.868], [2.811, 1.083, 13.212], [1.434, 8.379, 14.581], [1.404, 5.433, 17.644], [7.12, 2.084, 17.874], [8.12, 4.136, 17.79], [1.008, 6.44, 15.536], [8.308, 7.355, 13.941], [6.753, 2.021, 14.955], [1.229, 0.349, 15.153], [0.411, 2.754, 15.712]]}, "structure_after_r2SCAN": {"cell_angstrom": [10.5, 10.5, 29.0], "elements": "Si O O O O O O Si O Si O O Si O Si Si O O O O O O O Si O Si Si Si O Si O O Si O Si O O O Si Si O O O O O O Si Si O O O O O O Si Si O O O O O Si Si O O O O Si O Si O Si Hf O O Hf O O Hf Hf Hf O O Hf O O Hf O O O O O O Hf Hf O O Hf O O O O O O O O Hf O O Hf O O Hf Hf O O Hf O O O O O O Hf O Hf O O O Hf O O O Hf Hf Hf Hf O O O O O Hf Hf O O O Dy O O Ca Dy Ca O O O Dy Dy Ca O O Ca", "tags": "111010101010111010011001010101100011111010010110000111001101001101000001211112221112221121212212111211121112221221221211222121111212212121212222111111111111111111", "positions_angstrom": [[5.84, 3.65, 12.776], [2.334, 9.971, 11.702], [9.425, 1.189, 15.458], [4.388, 4.452, 6.213], [2.677, 5.68, 12.042], [7.135, 4.186, 6.146], [1.091, 1.938, 12.254], [8.097, 5.47, 6.522], [4.662, 2.917, 13.626], [2.338, 1.19, 5.958], [6.7, 1.398, 9.904], [5.652, 2.505, 7.59], [5.243, 8.14, 9.721], [7.574, 6.377, 10.233], [10.338, 10.351, 15.225], [0.326, 8.301, 8.582], [7.013, 4.512, 13.556], [5.387, 7.601, 8.191], [7.51, 8.94, 7.124], [6.485, 4.293, 16.085], [3.91, 1.111, 15.923], [2.685, 3.723, 7.925], [7.8, 0.941, 7.715], [0.323, 2.747, 11.138], [9.202, 10.196, 5.569], [7.672, 2.416, 10.749], [0.176, 9.542, 5.9], [5.37, 8.346, 13.942], [9.549, 5.746, 5.821], [1.19, 5.231, 12.672], [4.734, 7.093, 13.066], [5.148, 8.707, 5.929], [6.307, 1.23, 8.362], [0.181, 9.492, 7.514], [2.725, 10.023, 10.143], [5.134, 4.715, 11.781], [9.396, 8.176, 9.34], [4.586, 6.885, 10.51], [7.37, 5.142, 9.238], [5.132, 10.328, 6.185], [6.764, 2.444, 12.102], [1.743, 5.409, 5.985], [5.978, 4.854, 8.427], [0.343, 4.334, 11.593], [0.517, 6.892, 7.792], [2.978, 1.152, 9.702], [4.25, 6.1, 11.884], [0.481, 6.482, 6.218], [0.49, 7.967, 5.432], [2.345, 2.781, 5.5], [3.814, 0.568, 5.64], [8.905, 8.159, 11.804], [1.526, 8.926, 9.551], [9.239, 2.092, 11.052], [2.765, 4.144, 6.355], [6.256, 7.944, 6.86], [7.675, 3.849, 10.1], [6.735, 8.693, 10.175], [8.501, 5.274, 8.097], [1.332, 4.606, 14.162], [6.557, 0.323, 5.522], [7.849, 10.387, 6.453], [7.494, 3.728, 14.933], [6.726, 8.998, 13.382], [1.267, 0.123, 5.328], [0.98, 2.731, 9.614], [5.297, 0.058, 7.811], [2.272, 2.344, 8.671], [1.971, 1.234, 7.541], [5.749, 4.013, 7.036], [7.004, 6.656, 6.242], [8.175, 7.897, 10.412], [10.369, 2.567, 23.01], [4.736, 2.807, 17.98], [7.188, 4.304, 19.626], [4.916, 7.571, 17.087], [7.188, 6.554, 17.579], [3.971, 4.316, 23.437], [2.529, 7.814, 21.915], [5.12, 6.064, 23.003], [3.698, 0.873, 18.004], [9.57, 6.953, 15.897], [2.248, 9.978, 17.568], [10.367, 6.066, 23.019], [6.369, 6.065, 21.418], [6.411, 0.814, 23.384], [0.957, 2.395, 19.27], [9.584, 5.884, 18.64], [9.219, 7.817, 23.446], [3.137, 7.627, 16.27], [9.223, 0.823, 23.445], [4.844, 9.58, 17.384], [9.22, 4.315, 23.44], [5.118, 9.561, 23.009], [1.285, 9.554, 19.279], [1.119, 9.559, 21.434], [2.192, 2.456, 17.709], [0.923, 6.258, 19.27], [2.257, 7.784, 19.809], [1.162, 4.318, 23.383], [10.479, 8.131, 18.841], [5.178, 7.894, 19.206], [2.457, 0.85, 19.78], [3.647, 9.563, 21.621], [4.674, 5.685, 18.204], [5.126, 0.706, 19.417], [2.84, 9.563, 15.603], [8.898, 2.567, 21.621], [1.163, 0.816, 23.383], [7.784, 7.816, 21.912], [3.546, 4.132, 15.913], [3.971, 7.814, 23.436], [10.37, 9.565, 23.02], [6.347, 6.246, 19.361], [8.897, 9.568, 21.634], [3.643, 6.064, 21.62], [6.349, 2.375, 19.285], [1.126, 2.565, 21.428], [10.055, 2.957, 17.998], [7.623, 0.802, 19.781], [1.117, 6.069, 21.432], [3.65, 2.563, 21.627], [6.412, 4.321, 23.384], [3.2, 4.379, 17.812], [3.972, 0.812, 23.44], [6.336, 9.538, 19.243], [4.235, 9.501, 14.148], [0.395, 6.621, 12.983], [5.853, 7.62, 15.33], [7.785, 0.817, 21.917], [7.64, 7.829, 19.838], [8.896, 6.067, 21.63], [6.411, 7.811, 23.379], [8.924, 7.759, 17.605], [7.782, 4.317, 21.912], [4.995, 2.814, 15.722], [5.118, 2.564, 23.016], [10.467, 0.612, 19.231], [6.372, 2.571, 21.433], [7.666, 9.415, 17.731], [1.161, 7.816, 23.393], [6.372, 9.56, 21.426], [2.533, 4.314, 21.911], [2.534, 0.813, 21.913], [10.096, 9.534, 16.61], [9.668, 9.639, 13.905], [4.161, 9.335, 9.861], [0.591, 8.73, 12.479], [9.002, 3.991, 15.375], [2.046, 4.332, 19.706], [7.76, 0.484, 13.665], [8.91, 0.801, 17.711], [2.931, 1.207, 13.096], [1.546, 8.515, 14.455], [1.646, 5.674, 17.468], [7.386, 2.352, 17.656], [8.398, 4.401, 17.543], [1.205, 6.554, 15.381], [8.352, 7.396, 13.913], [6.896, 2.21, 14.803], [1.363, 0.493, 14.986], [0.55, 2.869, 15.558]]}, "notes_on_the_results": {"known_limit": "Where our DFT code holds a lanthanide's 4f shell in the core, it uses pslibrary's PAW files with an added f projector. That projector was set by agreement with VASP, so a repeat in VASP isn't wholly independent. "}, "run_times": ["melt and quench of 2 cells with the learned potential PET-MAD, 64 runs (162 atoms): 2,986 to 5,353 s each on 4 vCPUs (AMD EPYC, Intel Xeon).", "r²SCAN relaxation in our DFT code, 128 runs (162 atoms): 137 to 1,012 s each on 16 vCPUs (AMD EPYC, Intel Xeon).", "HSE06 single point in our DFT code, 4 runs (162 atoms): 480 to 729 s each on 16 vCPUs (AMD EPYC)."]}